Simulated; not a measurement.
{"material": "amorphous SiO₂/largely crystalline HfO₂ with an oxide layer of 75% Sr and 25% Ga", "family": "dipole layers between amorphous silica and largely crystalline hafnia", "design": {"dopant": "Sr", "codopant": "Ga", "share": 25}, "added_cations_1e14_per_cm2": {"Ga": 1.81, "Sr": 5.44}, "method": "Learned potentials made this structure. NEP89 quenched the two films, and PET-MAD relaxed them, and then, with every mass set to 25 u, melted the middle of the stack at 5000 K, held it at 3200 K for 4.5 ps, cooled it to 1400 K in 9 ps and then to 100 K, and relaxed it. r²SCAN at 500 eV (PAW, Γ point, dipole correction) then relaxed it for up to 12 steps, towards 0.12 eV/Å. Atoms tagged 0 stayed where the potentials put them, and those tagged 2 moved as one body. The undoped stacks' and crystalline oxides' values were calculated beforehand in the DFT code, with the same PAW files. A threshold shift is the vacuum step of a blank, which is the same stack with a layer of HfO₂, less this stack's.", "check_against_measurements": "This method missed its check: for six elements, differences between mean shifts were 0.32 V off, where 0.25 was allowed and predicting no change gives 0.44. That supports a large change's direction, and not its size. The other quantities are unchecked. No measured shift was compared for Ga. Measured with Sr alone, in other stacks: the most negative of five caps of unknown dose (Kirsch et al., Applied Physics Letters, 2008), whose shifts were 0.25 to 0.6 V in size (Sivasubramani et al., VLSI Symposium 2007).", "limits": "There is no silicon channel, gate metal or fixed charge, and the layer was put at the interface by hand. The potentials have no explicit long-range electrostatics. PET-MAD's energies favour large dipoles more than r²SCAN's do, so it probably exaggerates differences between layers. The slab's free faces can set its gap. The melt's height is fixed by an assumed volume for each oxide, which the added thickness mostly repeats.", "note": "This is one small glass. Its step scatters from glass to glass by 0.6 to 1.2 V, depending on the layer, so only the mean of many is a prediction. A state's shares are as the DFT code divides it among the atoms, and another division would give other shares.", "zero_of_the_shifts": "The blank only adds HfO₂ to HfO₂, which should shift nothing, yet its vacuum step lies 0.26 ± 0.05 V from that of the stack with no layer, for an unknown cause. So the zero of these shifts is unsure by about that much, and those from the blank were mostly more negative than the measured ones.", "threshold_shift_of_all_cells_V": {"mean": -0.777, "standard_error": 0.074, "cells": 128, "mean_from_the_stack_with_no_layer": -0.512}, "r2SCAN": {"vacuum_step_hafnia_less_silica_eV": -1.711, "slab_gap_eV": 3.856, "highest_filled_state_shares": {"Si": 0.03, "O": 0.95, "Hf": 0.0, "Sr": 0.02, "Ga": 0.0}, "lowest_empty_state_shares": {"Si": 0.0, "O": 0.4, "Hf": 0.6, "Sr": 0.0, "Ga": 0.0}, "threshold_shift_V": 0.084, "largest_force_left_eV_per_angstrom": 0.973, "dopants": {"Ga": {"effective_coordination_number": 4.02, "oxygen_bond_angstrom": 1.881, "share_of_its_oxygens_on_Si": 0.38, "share_of_its_oxygens_on_Hf": 0.75}, "Sr": {"effective_coordination_number": 5.57, "oxygen_bond_angstrom": 2.544, "share_of_its_oxygens_on_Si": 0.73, "share_of_its_oxygens_on_Hf": 0.36}}, "Si_O_Si_bridges": 41, "oxygens_on_one_Si": 15, "O_O_bonds": 0}, "structure_from_the_learned_potentials": {"cell_angstrom": [10.5, 10.5, 29.0], "elements": "Si Si O O Si O O Si O Si Si Si O O O O Si Si O O O O Si O O O O O Si O Si O O O O O Si O Si O Si O O O O O O O O O Si O Si Si Si Si O Si O O O O O Si Si O O O O O O Si O O O O O O Hf O O O O O Hf O O Hf O Hf O O Hf O O O Hf Hf O Hf Hf O O Hf O O O O Hf Hf O Hf Hf Hf O O O O Hf O O O O O O O Hf O Hf Hf O O Hf O O O O Hf Hf Hf O Hf O O O Sr O Sr O Ga O Sr Sr O O O Sr Sr Ga O O", "tags": "10011110111001011101001010100101101010011100011111101000111000010011101011221221211222222111112112122221121222212121111222111111212221212121112211111111111111111", "positions_angstrom": [[7.271, 4.463, 9.717], [10.06, 7.42, 6.339], [2.42, 7.739, 7.477], [3.5, 8.006, 9.83], [10.241, 3.687, 13.509], [0.508, 3.338, 9.52], [6.617, 5.699, 10.527], [6.4, 3.985, 6.885], [6.774, 0.564, 10.92], [2.516, 1.477, 12.029], [8.99, 9.509, 16.736], [7.18, 6.887, 6.033], [9.618, 8.591, 7.391], [1.08, 0.692, 12.456], [2.889, 2.609, 8.402], [0.831, 9.685, 10.207], [9.655, 3.153, 10.4], [5.932, 5.891, 12.055], [6.654, 5.325, 5.943], [1.305, 3.599, 13.797], [2.307, 5.9, 5.682], [6.117, 7.909, 5.302], [3.557, 4.451, 11.485], [0.992, 3.598, 6.876], [4.151, 4.372, 9.986], [8.722, 7.001, 5.473], [0.181, 8.629, 12.661], [6.251, 1.048, 8.449], [8.091, 9.01, 7.756], [6.462, 3.119, 10.182], [3.432, 8.661, 8.328], [2.618, 0.993, 10.469], [9.395, 2.899, 14.675], [0.709, 1.144, 8.323], [8.815, 4.565, 10.245], [4.889, 4.062, 7.455], [7.88, 9.824, 10.903], [2.571, 5.163, 8.156], [4.986, 8.916, 5.927], [2.951, 8.492, 12.451], [1.697, 0.245, 9.344], [9.247, 10.488, 11.44], [0.806, 8.001, 5.435], [0.138, 6.085, 7.1], [6.625, 2.439, 6.304], [5.972, 7.902, 16.707], [8.668, 2.012, 9.699], [7.368, 8.671, 11.838], [9.898, 3.053, 11.989], [7.029, 6.095, 13.174], [3.43, 7.429, 11.377], [2.778, 10.134, 8.32], [0.24, 9.93, 11.741], [1.266, 2.675, 8.21], [3.678, 4.028, 8.522], [6.469, 0.862, 6.824], [2.726, 5.904, 11.571], [5.395, 9.45, 16.371], [6.296, 0.247, 16.122], [7.447, 4.266, 8.085], [7.717, 10.283, 6.768], [4.834, 8.659, 7.533], [3.55, 8.438, 5.24], [7.044, 1.671, 9.757], [1.484, 5.181, 6.93], [7.299, 7.582, 7.518], [2.756, 3.107, 11.814], [8.026, 9.397, 9.32], [7.821, 9.414, 18.02], [5.354, 0.035, 5.9], [5.0, 7.204, 11.808], [2.321, 7.546, 5.863], [2.026, 7.713, 16.251], [10.396, 2.61, 17.815], [3.65, 4.334, 23.708], [6.096, 7.828, 23.756], [7.774, 0.79, 19.961], [6.416, 6.076, 21.944], [7.532, 0.828, 22.224], [2.341, 9.625, 18.25], [3.695, 6.073, 21.748], [7.703, 2.671, 18.102], [2.575, 7.81, 20.062], [8.949, 9.576, 21.747], [7.533, 4.327, 22.23], [8.903, 7.828, 23.705], [3.649, 0.829, 23.699], [2.284, 7.825, 22.226], [6.091, 0.824, 23.749], [1.24, 4.372, 18.189], [5.094, 0.85, 19.807], [7.692, 6.037, 18.111], [9.165, 9.543, 19.67], [5.084, 5.684, 17.858], [8.897, 0.83, 23.7], [2.507, 2.565, 18.137], [1.285, 7.793, 18.255], [10.197, 6.076, 23.333], [10.315, 0.792, 19.647], [2.284, 4.327, 22.23], [4.949, 9.574, 23.328], [6.414, 2.578, 21.942], [1.169, 9.577, 21.946], [6.436, 4.298, 18.548], [2.659, 6.172, 18.107], [6.095, 4.323, 23.76], [10.249, 4.28, 19.742], [8.943, 2.581, 21.748], [4.946, 6.074, 23.336], [2.281, 0.828, 22.228], [3.694, 2.584, 21.749], [9.204, 6.075, 19.603], [7.536, 7.826, 22.229], [3.886, 2.567, 19.642], [1.165, 6.075, 21.939], [10.325, 9.396, 17.769], [3.528, 0.97, 13.166], [7.793, 7.824, 20.068], [9.138, 2.563, 19.55], [8.901, 4.334, 23.706], [3.697, 9.574, 21.743], [1.164, 2.576, 21.938], [2.558, 0.867, 20.078], [5.072, 7.829, 19.48], [2.557, 4.368, 20.025], [1.442, 4.463, 16.312], [1.316, 0.895, 18.228], [4.896, 9.917, 17.867], [10.196, 9.575, 23.335], [3.941, 6.037, 19.663], [0.846, 7.824, 23.756], [0.84, 0.828, 23.757], [4.946, 2.576, 23.334], [5.101, 4.296, 20.024], [0.844, 4.324, 23.756], [7.779, 4.331, 20.107], [3.653, 7.827, 23.698], [3.849, 9.605, 19.625], [10.195, 2.577, 23.332], [3.931, 6.888, 16.457], [5.228, 2.646, 17.982], [6.429, 0.964, 18.215], [6.42, 9.575, 21.936], [8.943, 6.078, 21.747], [4.302, 8.971, 15.282], [1.532, 6.015, 14.346], [4.9, 4.65, 12.384], [3.02, 2.998, 15.334], [8.959, 0.545, 16.308], [6.676, 7.665, 18.486], [10.331, 7.875, 19.841], [5.214, 9.599, 12.864], [8.102, 6.15, 15.341], [8.92, 8.302, 15.738], [3.855, 5.613, 15.128], [0.033, 6.14, 18.034], [1.932, 9.658, 14.463], [9.009, 6.843, 11.875], [10.116, 1.929, 16.005], [1.286, 1.056, 16.131], [9.793, 5.276, 13.589]]}, "structure_after_r2SCAN": {"cell_angstrom": [10.5, 10.5, 29.0], "elements": "Si Si O O Si O O Si O Si Si Si O O O O Si Si O O O O Si O O O O O Si O Si O O O O O Si O Si O Si O O O O O O O O O Si O Si Si Si Si O Si O O O O O Si Si O O O O O O Si O O O O O O Hf O O O O O Hf O O Hf O Hf O O Hf O O O Hf Hf O Hf Hf O O Hf O O O O Hf Hf O Hf Hf Hf O O O O Hf O O O O O O O Hf O Hf Hf O O Hf O O O O Hf Hf Hf O Hf O O O Sr O Sr O Ga O Sr Sr O O O Sr Sr Ga O O", "tags": "10011110111001011101001010100101101010011100011111101000111000010011101011221221211222222111112112122221121222212121111222111111212221212121112211111111111111111", "positions_angstrom": [[7.28, 4.419, 9.7], [10.06, 7.42, 6.339], [2.42, 7.739, 7.477], [3.628, 7.952, 9.775], [10.151, 3.212, 13.133], [0.496, 3.379, 9.462], [6.71, 5.729, 10.443], [6.4, 3.985, 6.885], [6.861, 0.548, 10.932], [2.207, 1.562, 12.222], [8.999, 9.112, 16.151], [7.18, 6.887, 6.033], [9.618, 8.591, 7.391], [1.048, 0.262, 12.48], [2.889, 2.609, 8.402], [0.913, 9.512, 10.079], [9.61, 3.006, 10.191], [6.086, 5.894, 12.006], [6.654, 5.325, 5.943], [1.167, 2.63, 13.279], [2.307, 5.9, 5.682], [6.117, 7.909, 5.302], [3.765, 4.426, 11.449], [0.992, 3.598, 6.876], [4.288, 4.376, 9.928], [8.722, 7.001, 5.473], [0.264, 8.21, 12.382], [6.251, 1.048, 8.449], [8.091, 9.01, 7.756], [6.529, 3.069, 10.223], [3.432, 8.661, 8.328], [2.258, 1.186, 10.552], [9.255, 2.714, 14.407], [0.709, 1.144, 8.323], [8.836, 4.453, 10.198], [4.889, 4.062, 7.455], [7.884, 9.734, 10.89], [2.571, 5.163, 8.156], [4.986, 8.916, 5.927], [3.046, 8.497, 12.307], [1.669, 0.253, 9.357], [9.327, 10.242, 11.349], [0.806, 8.001, 5.435], [0.138, 6.085, 7.1], [6.625, 2.439, 6.304], [5.992, 7.433, 16.235], [8.652, 1.922, 9.418], [7.335, 8.596, 11.808], [9.708, 2.553, 11.719], [7.253, 5.97, 13.062], [3.584, 7.407, 11.31], [2.778, 10.134, 8.32], [0.304, 9.62, 11.612], [1.266, 2.675, 8.21], [3.678, 4.028, 8.522], [6.469, 0.862, 6.824], [2.908, 5.879, 11.499], [5.376, 8.943, 15.912], [6.132, -0.214, 15.495], [7.447, 4.266, 8.085], [7.717, 10.283, 6.768], [4.834, 8.659, 7.533], [3.55, 8.438, 5.24], [7.063, 1.622, 9.728], [1.484, 5.181, 6.93], [7.299, 7.582, 7.518], [2.965, 3.171, 11.894], [7.968, 9.36, 9.301], [7.823, 9.221, 17.394], [5.354, 0.035, 5.9], [5.121, 7.187, 11.827], [2.321, 7.546, 5.863], [1.903, 7.251, 15.738], [10.262, 2.126, 17.313], [3.461, 3.902, 23.14], [5.907, 7.396, 23.188], [7.597, 0.371, 19.433], [6.226, 5.644, 21.375], [7.343, 0.396, 21.655], [2.304, 9.184, 17.654], [3.506, 5.641, 21.179], [7.594, 2.21, 17.537], [2.384, 7.362, 19.485], [8.76, 9.144, 21.178], [7.344, 3.895, 21.661], [8.714, 7.396, 23.136], [3.46, 0.397, 23.13], [2.095, 7.393, 21.657], [5.902, 0.392, 23.18], [1.083, 3.922, 17.585], [4.94, 0.437, 19.262], [7.605, 5.511, 17.57], [9.024, 9.157, 19.097], [5.006, 5.307, 17.375], [8.708, 0.398, 23.132], [2.39, 2.174, 17.59], [1.159, 7.361, 17.669], [10.008, 5.644, 22.764], [10.164, 0.384, 19.177], [2.095, 3.895, 21.662], [4.76, 9.142, 22.759], [6.225, 2.146, 21.373], [0.98, 9.145, 21.377], [6.304, 3.823, 18.004], [2.522, 5.692, 17.537], [5.906, 3.891, 23.191], [10.102, 3.862, 19.168], [8.754, 2.149, 21.179], [4.757, 5.643, 22.767], [2.092, 0.396, 21.66], [3.505, 2.152, 21.181], [9.083, 5.645, 19.037], [7.346, 7.394, 21.661], [3.744, 2.139, 19.088], [0.976, 5.644, 21.37], [10.302, 9.129, 17.249], [3.391, 0.948, 13.188], [7.611, 7.416, 19.447], [8.998, 2.138, 19.02], [8.712, 3.902, 23.137], [3.508, 9.142, 21.175], [0.975, 2.145, 21.37], [2.402, 0.432, 19.511], [4.888, 7.353, 18.999], [2.386, 3.933, 19.482], [1.206, 3.988, 15.697], [1.193, 0.445, 17.74], [4.928, 9.413, 17.413], [10.007, 9.144, 22.766], [3.756, 5.567, 19.125], [0.657, 7.392, 23.187], [0.651, 0.396, 23.189], [4.757, 2.145, 22.766], [4.944, 3.844, 19.467], [0.655, 3.892, 23.187], [7.616, 3.867, 19.556], [3.464, 7.395, 23.129], [3.731, 9.151, 19.076], [10.006, 2.145, 22.764], [3.846, 6.471, 15.954], [5.095, 2.207, 17.411], [6.321, 0.518, 17.71], [6.231, 9.143, 21.367], [8.754, 5.646, 21.179], [4.194, 8.43, 14.949], [1.536, 5.769, 13.756], [5.12, 4.621, 12.31], [3.091, 2.616, 15.013], [9.0, 0.002, 15.388], [6.464, 7.046, 17.995], [10.143, 7.459, 19.214], [5.216, 9.753, 12.772], [8.478, 5.518, 15.075], [9.056, 7.738, 15.404], [3.697, 5.166, 14.687], [-0.101, 5.698, 17.449], [1.903, 9.328, 14.258], [9.043, 6.719, 11.594], [10.06, 1.481, 15.48], [1.236, 0.696, 15.705], [10.0, 4.831, 13.072]]}, "run_times": ["melt and quench of 2 cells with the learned potential PET-MAD, 64 runs (161 atoms): 2,079 to 7,228 s each on 4 vCPUs (AMD EPYC, Intel Xeon).", "r²SCAN relaxation, 128 runs (161 atoms): 100 to 903 s each on 16 vCPUs (AMD EPYC, Intel Xeon).", "HSE06 single point, 4 runs (161 atoms): 386 to 603 s each on 16 vCPUs (AMD EPYC)."]}